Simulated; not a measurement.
{"formula": "Sr2FeGeO6", "space_group": "Fm-3m", "property": "orbital make-up of the electronic states", "method": {"name": "r²SCAN+U (U = 2.5 eV on Fe), with Löwdin's projections of the states", "program": "our DFT code", "known_error": "In our tests on eleven compounds of Cr to Ni, VASP's U, which acts on other orbitals than our DFT code's, gave the d states 1 to 9 points more of the valence edge, in one made the lowest empty state another band's, and moved the d states' centre up by up to 0.4 eV and the anion's p down by up to 0.6 in the five where those were compared, while another choice of orbitals often changes a share by 10 to 60% of itself."}, "notes": ["Our DFT code projects the states on free atoms' orbitals, made orthogonal by Löwdin's method, and our own script averages over energy, so counts and shares are approximate.", "A shell's centre is the mean energy of the middle 80% of its filled states, over all its element's atoms, and its marks are the means around their 10% and 90% points. Its count includes its share of the bonds, so a formally empty shell has one too.", "What a shell has below the lowest energy that is counted, as in the 2s bands of N, O and F, is left out, so its count can be short.", "Energies are from the Fermi level, and states are counted down to −12 eV, or −17 for Ge 4s. A shell may have gaps between its marks, so its centre is a mean and needn't be a level. Weight in a distant band can pull a mark far out, and the centre too.", "The U lowers the filled states of the shell that it acts on and raises the empty ones, so these figures depend on its size.", "Densities of states are of both spins, and are converged to about 5%, except beside narrow peaks and in dips. Those at the Fermi level are averaged over about 0.1 eV, so beside a steep edge they take in its tail.", "The rest of the states lies in shells that aren't named, such as most elements' outer s, or in no orbital, as between the atoms. Most metals' empty p shells aren't projected on, so their neighbours' counts and shares take in part of that weight.", "The empty d shell of Sr is projected on for the shares, and not for the counts.", "The d shell of Sr is wide enough to take in part of the neighbours' states, so its weight at the Fermi level can be too high.", "The remaining notes are on the crystal's structure and ground state.", "r²SCAN+U can choose the wrong magnetic order, or give one to a crystal that really has none."], "caution": "The crystal's structure or ground state is in some doubt; see the notes after the results.", "values": {"filled_shells": {"Fe 3d": {"electrons_per_atom": 5.6, "centre_eV": -5.84, "lower_mark_eV": -7.1, "upper_mark_eV": -2.1}, "Ge 4s": {"electrons_per_atom": 0.6, "centre_eV": -8.09, "lower_mark_eV": -8.8, "upper_mark_eV": -4.9}, "Ge 4p": {"electrons_per_atom": 0.9, "centre_eV": -4.92, "lower_mark_eV": -6.5, "upper_mark_eV": -2.0}, "O 2p": {"electrons_per_atom": 5.1, "centre_eV": -2.37, "lower_mark_eV": -5.8, "upper_mark_eV": -0.6}}, "states_at_the_fermi_level_per_eV_per_atom": 0.34, "mean_states_per_eV_per_atom_in_ranges_from_the_fermi_level": {"−1.5 to 0 eV": 0.78, "−0.3 to 0 eV": 0.4, "0 to 0.3 eV": 0.21, "0 to 1.5 eV": 0.066}, "shares_at_the_fermi_level_percent": {"O 2p": 84, "Fe 3d": 11, "Ge 4p": 1, "Sr 4d": 1, "the rest": 3}, "states_at_the_fermi_level_per_eV_per_atom_of_its_element": {"Sr 4d": 0.014, "Fe 3d": 0.39, "Ge 4s": 0.002, "Ge 4p": 0.041, "O 2p": 0.48}}, "structure": {"cell": {"a": 7.683}, "sites": [["Sr", "8c", 0.25, 0.25, 0.25], ["Fe", "4a", 0, 0, 0], ["Ge", "4b", 0.5, 0.5, 0.5], ["O", "24e", 0.2535, 0, 0]], "relaxed_in": "r²SCAN+U (U = 2.5 eV on Fe)", "starting_structure": "a calculated one from the Alexandria database"}, "ground_state": {"method": "r²SCAN+U", "program": "our DFT code", "energy_above_hull_meV_per_atom": 67, "magnetic_order": "ferromagnetic"}, "notes_on_the_results": {"notes": ["Within 1.5 eV of the Fermi level the density of states, per eV and atom and averaged over about 0.1 eV, is highest (1.14) at −1.05 eV. It stays above half of that from −2.68 to −0.43 eV, which reaches beyond those 1.5 eV. Within 1.5 eV of the Fermi level it is lowest (0.000) at +1.30 eV.", "The remaining notes are on the crystal's structure and ground state.", "The electrons with a U may settle in several states, and this is the lowest that a search found in this cell.", "The crystal comes out as a metal with its U, which suits insulators: a U favours moments, and an order of charges or orbitals that would open a gap can be missed."]}, "run_times": {"this_property": ["Our DFT code, r²SCAN+U single point with density of states, 2 runs (10 atoms, 8×8×8 k-mesh, 15×15×15 k-mesh for the density of states, spin-polarised): 17 s each on 16 vCPUs (AMD EPYC).", "Of these, the runs added for the analysis of the shells (methods run: r²SCAN+U) used 4.5 vCPU-minutes.", "Of these, the runs added for the analysis of the Fermi level (methods run: r²SCAN+U) used 4.5 vCPU-minutes.", "A calculation may also rest on runs that weren't added for it."]}}